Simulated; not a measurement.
{"formula": "Ba2LaAuO6", "space_group": "Fm-3m", "property": "elastic stiffness", "method": {"name": "r²SCAN, from the stresses under strains of about 1% with the atoms relaxed, at 0 K", "program": "dft", "known_error": "In our tests of r²SCAN on semiconductors and insulators without moments, the bulk modulus was typically 6% from the measured one (167 crystals), and the shear modulus 4%, mostly too high (57)."}, "notes": ["The constants are the independent ones, in Voigt's notation.", "The first three moduli are a polycrystal's, as Hill's means of Reuss's and Voigt's bounds, and they give the sound speeds and the Debye temperature. The hydrostatic bulk modulus is a single crystal's, in the limit of zero pressure. The minimum conductivity is Cahill's estimate of what vibrations alone would carry in the same solid fully disordered, at high temperature, and isn't the crystal's.", "An elastically stable crystal can still have unstable vibrations.", "The values leave out spin–orbit coupling.", "The remaining notes are on the crystal's structure and ground state.", "In our tests on compounds of Rh, Ir, Pd, Pt or Au with oxygen or a halogen, the gap in r²SCAN was typically 30 to 50% narrower than HSE06's, which may itself be too wide."], "values": {"bulk_modulus_GPa": 130, "shear_modulus_GPa": 55.5, "young_modulus_GPa": 146, "poisson_ratio": 0.31, "elastically_stable": true, "elastic_constants_GPa": {"C11": 262, "C12": 64.6, "C44": 36.9}, "density_g_per_cm3": 7.37, "hydrostatic_bulk_modulus_GPa": 130, "bulk_modulus_bounds_GPa": [130, 130], "shear_modulus_bounds_GPa": [49.3, 61.6], "universal_anisotropy_index": 1.3, "bulk_over_shear_modulus": 2.35, "young_moduli_along_x_y_z_GPa": [237, 237, 237], "linear_compressibilities_along_x_y_z_per_TPa": [2.56, 2.56, 2.56], "longitudinal_sound_speed_km_per_s": 5.26, "transverse_sound_speed_km_per_s": 2.74, "mean_sound_speed_km_per_s": 3.07, "debye_temperature_K": 363, "minimum_lattice_thermal_conductivity_W_per_m_K": 0.95}, "structure": {"cell": {"a": 8.601}, "sites": [["Ba", "8c", 0.25, 0.25, 0.25], ["La", "4a", 0, 0, 0], ["Au", "4b", 0.5, 0.5, 0.5], ["O", "24e", 0.2683, 0, 0]], "relaxed_in": "r²SCAN", "starting_structure": "a calculated one from the Open Quantum Materials Database"}, "ground_state": {"method": "r²SCAN", "program": "dft", "energy_above_hull_meV_per_atom": 14, "magnetic_order": "none"}, "run_times": {"this_property": ["r²SCAN relaxation in a fixed cell for the elastic constants, 3 runs (10 atoms, 5×5×5 k-mesh): from 8 s (2 steps) to 22 s (4 steps) on 4 vCPUs (AMD EPYC), summing to 51 s."]}}